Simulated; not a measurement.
{"formula": "Mg2Ti3O8", "space_group": "P6_3mc", "property": "point defect", "of": {"defect": "interstitial Ti"}, "method": {"name": "r²SCAN supercell at one k-point, searched from several starting structures in PBEsol, relaxed in VASP, given its energies by single points in our DFT code, corrected for its size, and set against HSE06's band edges", "program": "VASP 6.6.1 for the supercells' structures, with our DFT code for their energies, our DFT code for the band edges and the permittivity, and pydefect 0.10.1 for the correction", "known_error": "This sort of defect wasn't checked systematically, but donors' levels deeper than 0.1 eV were 0.4 eV from measured ones on average, and anion vacancies' 0.6 eV; formation energies were 0.5 eV off for Schottky and Frenkel pairs, nearly all in halides, and a like calculation of neutral oxygen vacancies was 0.8 eV off. All those tests but the oxygen vacancies' had VASP's energies for the supercells, and not our DFT code's. The cells weren't relaxed again in our DFT code, which would usually change the energies only slightly."}, "notes": ["Charges from +4 to +2 were calculated, in a supercell of 78 atoms whose images lie 10.2 Å apart. There, at one mean-value k-point, away from Γ, VASP relaxed eight defect structures with PBEsol, and then, with r²SCAN, the best at each charge that the defect held. A relaxation stops, often at its first step in the second functional, once it is predicted to gain under 4 meV more in the first or 8 meV in the second, and that gain is counted. One that runs out of steps may have up to 50 meV left. The size correction (after Kumagai and Oba) uses a static permittivity of 8 to 83 by axis.", "Where Ti has a partly filled d or f shell, its levels are less sure, since r²SCAN misplaces such a shell.", "Each charge's spin was chosen at a k-point that splits degenerate levels, and in PBEsol unless another came close there, so a higher one may be the true one. Only its likeliest places were calculated, so a lower one may have been missed. Only the nearest neighbours are listed, so longer bonds may be left out. In such a compound of Ti, HSE06's gap may be too wide as well as too narrow, and the levels' depths err with it. The edges' error also passes into the formation energies of charged states, and of those with a shallow or localised carrier.", "The remaining notes are on the crystal's structure and ground state.", "In a wide-gap oxide of Ti, V, Nb, Ta, Mo or W, the gap in r²SCAN is typically 0 to 15% below the measured edge of absorption, by our tests."], "caution": "Some of these results are doubtful; see the notes after them.", "values": {"host_band_gap_eV": 4.39, "stable_charges": [4, 3, 2, 1], "further_charges_may_be_stable": true, "transition_levels": [{"charges": "+4/+3", "above_valence_band_eV": 3.5, "below_conduction_band_eV": 0.89, "kind": "electron localised at the defect"}, {"charges": "+3/+2", "above_valence_band_eV": null, "below_conduction_band_eV": null}, {"charges": "+2/+1", "above_valence_band_eV": null, "below_conduction_band_eV": null}], "formation_energy_with_fermi_level_at_valence_band_top_eV": {"+4": -14.79, "+3": -11.29, "+2": -7.01, "+1": null}, "formation_energy_with_fermi_level_in_mid_gap_eV": -6.0, "growth_for_these_energies": {"favours_the_defect": "most", "chemical_potentials_from_elements_at_0_K_eV": {"Ti": -2.31}, "in_equilibrium_with": ["the phases into which the crystal would decompose, in its place", "solid MgTi₂O₅ from the Materials Project", "solid MgTiO₃ from the Materials Project", "solid Mg₁₁Ti₂₅O₆₀ from the Materials Project"]}, "opposite_growth": {"chemical_potentials_from_elements_at_0_K_eV": {"Ti": -7.79}, "in_equilibrium_with": ["the phases into which the crystal would decompose, in its place", "O₂ gas at 1000 K and 1 bar", "solid MgTi₂O₅ from the Materials Project", "solid MgTiO₃ from the Materials Project"], "adds_to_formation_energy_eV": 5.49}, "unpaired_electrons": {"+4": 0, "+3": 1, "+2": 0}}, "structure": {"cell": {"a": 5.915, "c": 9.341}, "sites": [["Mg", "2b", "1/3", "2/3", 0], ["Mg", "2b", "1/3", "2/3", 0.3931], ["Ti", "6c", 0.1628, 0.8372, 0.6726], ["O", "2a", 0, 0, 0.0649], ["O", "2b", "1/3", "2/3", 0.7856], ["O", "6c", 0.1634, 0.8366, 0.2713], ["O", "6c", 0.4811, 0.5189, 0.5503]], "relaxed_in": "r²SCAN", "starting_structure": "a calculated one from the Materials Project"}, "ground_state": {"method": "r²SCAN", "program": "our DFT code", "energy_above_hull_meV_per_atom": 48, "magnetic_order": "none"}, "notes_on_the_results": {"notes": ["Aligned by the mean electrostatic potential, HSE06's valence-band top lies 0.69 eV below r²SCAN's, and its conduction-band bottom 0.55 eV above r²SCAN's, whose gap is 3.15 eV with the supercell's settings. Unless it is said below, a deep level stays put while those edges move, so its depth changes by that edge's shift.", "The formation energies and levels are from single points in our DFT code with r²SCAN, at the same k-point, on the structures that VASP relaxed: the perfect cell's and the defect's at charges of +4, +3 and +2, and also as the trapped electron distorts it. The elements' energies are our DFT code's too, as the chemical potentials are. The structures, the spins, the orbitals that decide which states count, the band masses and the relaxation that follows a capture are VASP's. So are r²SCAN's own gap and band edges above, and the energy by which the perfect crystal traps a carrier, which therefore compares only roughly with the energies here.", "At the level (+4/+3) the electron is localised on a single Ti (one with 6 O neighbours). Its energy is taken from the orbital that it fills, in the distorted cell with that orbital empty, since r²SCAN would spread it out, and moves with the conduction-band bottom from r²SCAN to HSE06. The level (+3/+2) isn't settled, since if the localised electron comes out too deep, it comes out too near the conduction band. The crossing (+4/+2) doesn't depend on that, and lies 3.89 eV above the valence-band top. The level (+2/+1) isn't settled: at a charge of +1, its electron might trap itself in so polar a crystal, and no distortion that would trap it was calculated. It isn't known whether the defect can turn negative.", "At a charge of +4, it has 6 O at 1.91 to 2.18 Å, and one Mg atom has moved 1.1 Å away from it. At a charge of +2, it has 6 O at 1.94 to 2.18 Å, and one Mg atom has moved 1.1 Å away from it. At a charge of +3 the defect has the localised electron. 58% of its orbital is on one Ti, with 20% in all on two more Ti nearby. The first Ti's 6 bonds to O, of 1.88 to 2.06 Å, lengthen by between 0.00 and 0.08 Å.", "These energies put the crystal 48 meV per atom above its competing phases of other formulas, so it is taken as level with them, which narrows the chemical potentials' range or fixes them. From its element at 0 K, whatever else that would form, it costs 2.31 eV less.", "At a charge of +3 the defect can capture a hole from the valence-band top, which frees 3.50 eV. Its luminescence isn't settled, since the defect has no clear centre, which the size correction needs for a change of charge with the atoms held, so these numbers are only for information. The atoms then move, by 1.1 amu^½ Å in mass-weighted distance, and give 0.76 eV to phonons, so the emission peaks at 2.75 eV. Of that relaxation, 0.33 eV is the correction for the cell's size, mostly for the ions' polarisation beyond it. The motion and its forces are only those within the cell. By the forces that set off that motion, the phonons' mean energy is 76 meV, and so the Huang–Rhys factor is 10.0. That makes the band 0.56 eV wide at half its height in the cold, and 0.59 eV at 300 K. The two states' parabolas cross 2.5 eV up, which is the classical barrier to capture without light. Any error in HSE06's gap passes into these energies.", "Where this defect's charge is +4 or +2, an atom has left its site, or a carrier lies some way off, so the defect has no clear centre. The size correction's point charge is then put at whichever of several places, among the defect's parts, makes the correction largest. One point charge describes so extended a defect only roughly, so those energies and their levels are less sure.", "These further numbers aren't settled. With a calculated band mass of 2.8 free-electron masses, a hydrogen-like model would bind the electron at a charge of +1 by roughly 0.1 eV.", "By this method an electron also traps itself in the perfect crystal, by 0.52 eV, so no more than the rest of its depth binds it to the defect. Whether a charge more negative than +1 is stable isn't known, since that turns on an energy that this method can't give.", "These numbers aren't settled, and are only for information. With the Fermi level at the valence-band top, the formation energy came out at −2.72 eV or less at a charge of +1 and 1.65 eV or less at 0. A bound isn't a run's energy, but that of the next charge with a weakly bound carrier added. Counted from the valence-band top, the runs put the level (+3/+2) at 4.27 eV.", "O₂ is taken as no richer than at 1000 K and 1 bar, and all else is at 0 K. With the Fermi level less than 3.76 eV above the valence-band top its energy is below zero, so it would form until it had pushed the Fermi level back.", "The remaining notes are on the crystal's structure and ground state.", "Learned potentials relaxed some other structures of this formula and put them higher, and DFT didn't calculate them, so one may still be lower."]}, "run_times": {"this_property": ["Our DFT code, r²SCAN single point (26 atoms, 48 k-points): 7 s on 4 vCPUs (Intel Xeon 6975P-C).", "Our DFT code, HSE06 single point with band energies (26 atoms, 32 k-points, bands at 1 k-point): 62 s on 16 vCPUs (AMD EPYC).", "Our DFT code, r²SCAN single point with band energies (26 atoms, 75 k-points, bands at 4 k-points): 15 s on 4 vCPUs (Intel Xeon 6975P-C).", "Our DFT code, r²SCAN DFPT Γ-point phonons, permittivity and Born charges with their ground state (26 atoms, 48 k-points, further k-points of its own for the field's response): 72 s on 16 vCPUs (AMD EPYC).", "pydefect, finite-size charge corrections, 19 runs: 2 to 6 s each on 4 vCPUs, summing to 49 s.", "Our DFT code, r²SCAN single point, 5 runs (1 k-point): from 17 s (79 atoms, charged cell) to 38 s (79 atoms, spin-polarised, charged cell) on 4 vCPUs (Intel Xeon), summing to 2.3 min.", "Our DFT code, r²SCAN single point with band energies (26 atoms, 75 k-points, bands at 13 k-points): 15 s on 4 vCPUs (Intel Xeon).", "Its runs, timed or not, include those on the perfect crystal, and any on an element, but not those behind its hull of competing phases."]}}